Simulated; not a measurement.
{"formula": "MgPd6P", "space_group": "R-3", "property": "relaxed structure and formation energy", "method": {"name": "r²SCAN", "program": "dft", "known_error": "On alloys and other crystals with few anions or none in our tests, it missed measured formation enthalpies by 0.05 eV per atom and volumes by 1.5% on average. Its competing phases and elements may have used any of our builds. Put on one zero, their energies agreed within 0.13 meV per atom in nine of ten, but about one magnetic run in fifty ended in another state."}, "notes": ["A learned potential took the relaxation's first steps, and DFT finished it. No distortion of lower symmetry was looked for, except any that an order of spins or orbitals brings, so the crystal may be unstable against one.", "The hull is built from a list of measured and predicted phases of these elements, in the same method. Most of those were relaxed by a learned potential and then loosely by DFT, which in a few left the potential's cell as it was.", "In our tests the cohesive energies of 22 transition metals missed by 0.4 eV per atom on average, and a compound carries its elements' errors in proportion.", "The states at the Fermi level are averaged over about 0.1 eV.", "The formation energy is relative to hcp Mg, fcc Pd (ferromagnetic in r²SCAN, unlike the real metal; the moments lower that metal by about 10 meV per Pd atom) and black P (measured enthalpies usually start from red P or else from white P, which lies higher).", "Our list of phases has no other structure of this formula, so none was compared."], "structure": {"cell": {"a": 7.647, "c": 7.334}, "sites": [["Mg", "3a", 0, 0, 0], ["Pd", "18f", 0.0414, 0.2502, 0.6851], ["P", "3b", 0, 0, 0.5]], "relaxed_in": "r²SCAN", "before_relaxation": {"source": "a calculated one from the Alexandria database", "space_group": "R-3", "cell": {"a": 7.712, "c": 7.394}, "sites": [["Mg", "3a", 0, 0, 0], ["Pd", "18f", 0.0415, 0.2505, 0.6847], ["P", "3b", 0, 0, 0.5]]}}, "values": {"formation_energy_eV_per_atom": -0.452, "energy_above_hull_meV_per_atom": 82, "cohesive_energy_eV_per_atom": 4.16, "band_gap_eV": 0.0, "states_at_fermi_level_per_eV_per_atom": 0.45, "unenhanced_sommerfeld_coefficient_mJ_per_K2_per_mol_of_atoms": 1.07, "density_g_per_cm3": 9.31, "volume_Å3_per_atom": 15.47, "magnetic_order": "none", "dimensions_of_bonding": 3, "is_polar": false, "nearest_neighbours_Å": {"Pd–P": 2.24, "Mg–Pd": 2.83}, "neighbours": {"Mg": "12 Pd (6 at 2.83 and 6 at 2.91 Å) [cuboctahedron]", "Pd": "1 P at 2.24 Å, 8 Pd at 2.75 to 3.08 Å and 2 Mg at 2.83 and 2.91 Å", "P": "6 Pd at 2.24 Å [PPd₆ octahedron, angles 87 to 93°]"}, "lowest_mixture_of_other_formulas": [{"formula": "MgPd5P", "space_group": "P4/mmm", "share_of_atoms": 0.766, "formation_energy_eV_per_atom": -0.608, "structure_is_from": "the Materials Project"}, {"formula": "MgPd7", "space_group": "Fm-3m", "share_of_atoms": 0.125, "formation_energy_eV_per_atom": -0.263, "structure_is_by_analogy": true}, {"formula": "Pd6P", "space_group": "P2_1/c", "share_of_atoms": 0.109, "formation_energy_eV_per_atom": -0.331, "structure_is_from": "the Materials Project"}], "energy_above_that_mixture_meV_per_atom": 82}, "notes_on_the_results": {"notes": ["No lower state came from starting with parallel spins."]}, "run_times": {"relaxation_and_ground_state": ["The learned potential PET-MAD, first guess at the structure, which DFT may not use (8 atoms): 15 s on 4 vCPUs (AMD EPYC).", "r²SCAN single point, 5 runs (8 atoms): from 12 s (100 k-points, spin-polarised) to 58 s (800 k-points) on 4 vCPUs (Intel Xeon), summing to 2.3 min.", "r²SCAN relaxation (8 atoms, 320 k-points, 6 steps): 29 s on 16 vCPUs (AMD EPYC).", "r²SCAN single point with band energies (8 atoms, 325 k-points, bands at 342 k-points): 10 s on 16 vCPUs (Intel Xeon).", "Together these used 21 vCPU-minutes."]}}